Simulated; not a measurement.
{"material": "amorphous Si₀.₈P₀.₂O₂.₁ on 4H-SiC", "family": "amorphous insulators on GaN and silicon carbide", "design": {"channel": "4H-SiC", "host": "Si", "guest": "P", "share": 0.2, "nitrogen": 0}, "what": "band alignment of amorphous Si₀.₈P₀.₂O₂.₁ on 4H-SiC(0001)", "method": "The line-up is the mean of 10 stacks in r²SCAN, and the insulator's edges are the median of 6 vibrating cells in dielectric-dependent PBE0. All were quenched with the learned potential PET-MAD. The channel's edges are HSE06's, with spin–orbit coupling. The code is our DFT code, but for the channel's lattice and spin–orbit shift and the permittivity, which are VASP's. The interfaces are abrupt, with no interlayer. A stack has a gap if r²SCAN gives it over 0.3 eV at its one k-point. The others are averaged in, and the barriers are unsound if they are the majority. The optical permittivity is from r²SCAN in VASP.", "check_against_measurements": {"summary": "Barriers for holes were compared with 18 photoemission values from three groups, mostly of simple oxides on GaN. A change of insulator within one group's values was 0.63 eV off, against 1.03 eV for predicting no change, but among the metal oxides alone it was hardly better than predicting no change. Barriers for electrons failed the same check (1.6 eV off, no better than no change), and oxynitrides, the interface's own dipole and the other properties are unchecked.", "properties": {"barrier for holes": {"bar": "missed, with an error in a change of 0.63 eV, where 0.5 was allowed and predicting no change gives 1.03", "least_change_taken_as_resolved": "0.65 eV"}}, "failed": {"barrier for electrons": "an error in a change of 1.63 eV, against a bar of 0.50 and 1.60 for predicting no change"}}, "known_limit": "Against 12 measured cases on GaN and SiC, ten of this method's conduction edges were within about 0.8 eV, as often high as low. MgO's was about 3 eV too low, and that of an oxide of Al and Ti 1.5 eV too high. So a change in the barrier for electrons between insulators was no better than predicting none.", "caveats": ["By our own rule, a cell is partly crystallised if its cations' strongest Bragg peak is over half a perfect crystal's. Glassy ones have 0.15 to 0.4 of it, and some lie between.", "The hybrid's gaps of these glasses can miss those of real films by about 2 eV either way. Silica's is 9.9 eV against a measured 8.9 (Afanas'ev and Stesmans, 2000), and MgO's barriers on GaN are 2.3 eV for holes and 0.1 for electrons, against a measured 1.2 and 2.8 (Supardan and colleagues, 2019)."], "against_photoemission": "This very pair wasn't compared. In the check's SiO₂ on 4H-SiC, the insulator's conduction edge over the channel's valence edge is 0.13 eV above one group's measured value, and the barrier for holes is 0.88 eV above one group's measured value. This design may miss by another amount.", "percent_of_stacks_with_a_gap": 100.0, "channel_gap_ev": 3.137, "values": {"electron_barrier_ev": 3.606, "hole_barrier_ev": 2.484, "insulator_gap_ev": 9.228, "density_g_cm3": 2.182, "optical_permittivity": 2.102}, "standard_errors_of_sampling": {"electron_barrier_ev": 0.228, "hole_barrier_ev": 0.274, "insulator_gap_ev": 0.178, "density_g_cm3": 0.041, "optical_permittivity": 0.024}, "partly_crystallised_but_counted_with_the_rest": {"stacks": "0 of 10", "cells_of_the_glass": "0 of 6"}, "definitions": "The barrier for holes is the channel's valence edge less the insulator's, and that for electrons is the insulator's conduction edge less the channel's. By our own rule, the glass's valence edge passes over one filled level for every 20 anions, which in oxides usually puts it 0.2 to 0.7 eV under the highest, and with nitrogen can put it further. Its conduction edge passes over up to as many empty levels that are spread over fewer than ten atoms.", "run_times": ["r²SCAN and HSE06 on the channel's crystal in our DFT code (8 atoms): 8 s on 16 vCPUs (Intel Xeon).", "melt, quench and vibrations of the glass with PET-MAD, 6 runs (124 atoms): 1,257 to 6,115 s each on 4 vCPUs (AMD EPYC, Intel Xeon).", "r²SCAN relaxation of the glass in our DFT code, 6 runs (124 atoms): 129 to 330 s each on 16 vCPUs (AMD EPYC, Intel Xeon).", "levels of the glass in our DFT code, once with HSE06 and twice with dielectric-dependent PBE0, 6 runs (124 atoms): 301 to 378 s each on 16 vCPUs (AMD EPYC).", "melt and quench of the insulator on the channel with PET-MAD, 10 runs (273 atoms): 1,399 to 3,862 s each on 16 vCPUs (AMD EPYC, Intel Xeon).", "r²SCAN relaxation of the stack in our DFT code, 10 runs (369 atoms): 152 to 382 s each on 16 vCPUs (AMD EPYC, Intel Xeon)."]}